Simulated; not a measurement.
{"formula": "CePdGa6", "space_group": "P4/mmm", "property": "electric field gradients and quadrupole couplings", "method": {"name": "r²SCAN", "program": "dft", "known_error": "In our tests on 74 crystals, none a known magnet or with a U, 83 quadrupole couplings lay typically 10% from the measured ones, but small ones can be far off, and in four salts with nearly degenerate d orbitals Fe's Mössbauer splittings were mostly 1.6 to 3 times too large."}, "notes": ["The gradients are for atoms at rest. Vzz is the tensor's principal value of largest size. A coupling is the size of eQVzz/h, for the isotope's tabulated quadrupole moment Q (Stone, IAEA, INDC(NDS)-0833, 2021). A site's number counts its element's sites in the structure's order.", "Spin–orbit coupling is left out, which can move the gradients at and beside Ce. In our tests it moved some heavy elements' by next to nothing, and Bi's in Bi₂Se₃ by over half.", "The remaining notes are on the crystal's structure and ground state.", "r²SCAN leaves the 4f electron of trivalent Ce at the Fermi level, which can make an insulator a metal. A partly filled 4f shell has several states in r²SCAN, and a calculation can end in one that is up to 0.1 eV per atom above the lowest.", "r²SCAN can give a metal moments that are too large, or that the real one lacks, and can choose the wrong order."], "caution": "Some of these results are doubtful; see the notes after them.", "values": {"sites": {"Ce": {"Vzz_1e21_V_per_m2": null}, "Pd": {"Vzz_1e21_V_per_m2": null}, "Ga1": {"Vzz_1e21_V_per_m2": -2.5, "asymmetry": 0.11, "Vzz_axis": "along c (towards a neighbouring Ga)", "isotope": "69Ga", "quadrupole_coupling_size_MHz": 10.3, "highest_NQR_line_MHz": 5.19}, "Ga2": {"Vzz_1e21_V_per_m2": 6.42, "asymmetry": 0.17, "Vzz_axis": "at right angles to c", "isotope": "69Ga", "quadrupole_coupling_size_MHz": 26.6, "highest_NQR_line_MHz": 13.3}}}, "structure": {"cell": {"a": 4.363, "c": 7.866}, "sites": [["Ce", "1a", 0, 0, 0], ["Pd", "1b", 0, 0, 0.5], ["Ga", "2h", 0.5, 0.5, 0.1522], ["Ga", "4i", 0, 0.5, 0.3282]], "relaxed_in": "r²SCAN", "starting_structure": "a calculated one from the Materials Project"}, "ground_state": {"method": "r²SCAN", "program": "dft", "energy_above_hull_meV_per_atom": 0, "magnetic_order": "ferromagnetic", "kind_of_order_is_decided_in_this_method": false}, "notes_on_the_results": {"notes": ["In 10²¹ V/m², Vzz comes out as +4.2 (asymmetry 0.12) at Ce. That isn't given as a value, since the f shell may be partly filled, and this calculation can't be relied on for which of its orbitals are filled.", "In 10²¹ V/m², Vzz comes out as +1.01 (asymmetry 0.09) at Pd. That isn't given as a value, since it changes much with the k-points.", "By Löwdin's projections, Ga1's p orbital along the axis of Vzz holds 0.77 electrons, and the two across it 0.76 each on average; Ga2's p orbital along the axis of Vzz holds 0.57 electrons, and the two across it 0.74 each on average. These counts move charge from anions to cations, so they compare only between sites with like neighbours, and to about 0.03 electron. In our tests an imbalance of under 0.2 electron followed the gradient poorly.", "The gradients are those of the magnetic state, whose order, uneven filling of the orbitals or slight distortion can give a site a gradient or an asymmetry that the structure's symmetry forbids. Where it makes a site's atoms differ, the largest is given. Vzz runs from +5.97 to +6.42 at Ga2. An NQR line leaves out the hyperfine field of that order, which would split it.", "The remaining notes are on the crystal's structure and ground state.", "The magnetic order is undecided, since the lowest states are too close to rank with confidence.", "A distortion to a lower symmetry strains the crystal by up to 0.5%, which is averaged out in the structure that is given."]}, "run_times": {"this_property": ["r²SCAN single point with electric field gradients, 2 runs (16 atoms, spin-polarised): 80 s (288 k-points) and 2.6 min (660 k-points) on 16 vCPUs (AMD EPYC).", "r²SCAN single point (16 atoms, 288 k-points, spin-polarised): 86 s on 16 vCPUs (AMD EPYC).", "Together these used 86 vCPU-minutes."]}}